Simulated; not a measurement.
{"material": "amorphous Al₂Hf₂O₇ on InGaAs₂", "family": "amorphous insulators on silicon, germanium and other cubic channels", "design": {"channel": "InGaAs2", "host": "Al", "guest": "Hf", "share": 0.5, "nitrogen": 0}, "what": "one periodic stack of amorphous Al₂Hf₂O₇ and InGaAs₂(001), with two interfaces", "formula": "Al28Ga24Hf28In24As40O110", "method": "A stack is periodic, with two abrupt interfaces on InGaAs₂(001), and has no native oxide, interlayer, hydrogen or fixed charge. Both of the channel's faces end in Ga and In. The insulator has just enough extra anions to take the electrons of the faces' cut bonds. The channel is an unstrained, ordered cell of eight atoms, and not a random alloy. The insulator was melted and quenched between the faces by the learned potential PET-MAD, with every mass set to 25 u, under restraints that keep the channel whole, its back bonds free of anions, the anions apart and the film unpolarised. Then r²SCAN relaxed it for up to about eight steps at one k-point, with the channel's inner planes held, and lined up the two sides by the potentials at their atoms. The insulator's edges are medians over 6 cells of the glass alone, which PET-MAD quenched and r²SCAN relaxed. They are from PBE0 with 1/ε∞ of exact exchange, in one snapshot of PET-MAD's zero-point and 300 K vibrations. The channel's edges are HSE06's at r²SCAN's lattice, with the valence edge raised as spin–orbit coupling raises r²SCAN's. The code is our DFT code, but for the channel's lattice and spin–orbit shift and the glass's ε∞, which are VASP's.", "check_against_measurements": {"summary": "This method failed its check, against internal photoemission from one group on 12 channels and photoemission from seven groups on silicon. Between channels, a change in the insulator's conduction edge over the channel's valence edge was 0.68 eV off (root mean square), where 0.5 was allowed and predicting no change gives 0.70. A change of insulator was 0.69 eV off for electrons, against 0.64, and 0.87 for holes, against 0.92. Without silica, both were about twice as far off as predicting no change. Against internal photoemission, the conduction edges of insulators other than silica lay 0.5 eV too low on silicon, on average, and 0.5 eV too high on germanium. Barriers for holes were 0.7 eV too high on average, and Al₂O₃'s and HfO₂'s on silicon 0.9 to 2.3 eV too high. Nine of the alloy channels weren't compared, SiGe among them. The channel's gap, which the barrier for electrons subtracts, is unchecked, as are the density, the permittivity and the bonds.", "properties": {}}, "caveats": ["The potential feels no long-range field, and it sets where the ions near the interface end up, and so the interface's dipole. Melting eight pairs again in r²SCAN moved their mean barriers by up to 0.7 eV, and the standard errors leave that out.", "A stack has a gap if r²SCAN gives it over 0.3 eV at its one k-point. The others are averaged in, and the mean is unsound if they are the majority.", "By our own rule, a cell is partly crystallised if its cations' strongest Bragg peak is over half a perfect crystal's. Glassy ones have 0.15 to 0.4 of it, and some lie between.", "The hybrid's gaps of these glasses can miss those of real films by about 2 eV either way. Silica's is 9.9 eV against a measured 8.9 (Afanas'ev and Stesmans, 2000)."], "against_photoemission": "This very pair wasn't compared. In the check's Al₂O₃ on InGaAs₂, the insulator's conduction edge over the channel's valence edge is 0.27 eV below one group's measured value, and the barrier for holes is 1.33 eV above what follows from that group's gap of the insulator. In the check's HfO₂ on InGaAs₂, the insulator's conduction edge over the channel's valence edge is within 0.1 eV of one group's measured value, and the barrier for holes is 0.55 eV above what follows from that group's gap of the insulator. This design may miss by another amount.", "this_stack": {"electron_barrier_ev": 2.921, "hole_barrier_ev": 3.201, "r2scan_gap_at_one_k_point_ev": 1.467}, "mean_of_all_stacks": {"electron_barrier_ev": 3.043, "hole_barrier_ev": 3.079, "percent_with_a_gap": 100.0}, "partly_crystallised": false, "strongest_bragg_peak_of_the_cations": 0.21, "mean_atom_of_the_channel_faces": {"bonds_to_insulator_anions": 2.125, "bonds_to_insulator_cations": 0.312, "bonds_along_the_face": 0.0, "share_with_under_four_bonds": 0.0}, "largest_force_left_ev_angstrom": 0.11, "quench_ps": 13.8, "structure_from_learned_potential": {"lattice_angstrom": [[11.782, 0.0, 0.0], [0.0, 11.782, 0.0], [0.0, 0.0, 32.571]], "sites_fractional": [["Ga", 0.98, 0.9816, 0.4468], ["In", 0.275, 0.2689, 0.4504], ["Ga", 0.021, 0.5426, 0.4529], ["In", 0.2727, 0.7677, 0.45], ["Ga", 0.5042, 0.982, 0.4549], ["In", 0.6921, 0.206, 0.4633], ["Ga", 0.4975, 0.5043, 0.447], ["In", 0.7597, 0.7672, 0.4462], ["As", 0.1128, 0.3801, 0.4123], ["As", 0.3926, 0.1208, 0.409], ["As", 0.122, 0.8794, 0.4061], ["As", 0.3912, 0.6344, 0.4043], ["As", 0.6233, 0.3688, 0.41], ["As", 0.8707, 0.1309, 0.4115], ["As", 0.6154, 0.8788, 0.4035], ["As", 0.8881, 0.6304, 0.4045], ["Ga", 0.9967, 0.2516, 0.365], ["In", 0.2545, 0.007, 0.3616], ["Ga", 0.0048, 0.7532, 0.3611], ["In", 0.2487, 0.4984, 0.3632], ["Ga", 0.5024, 0.2509, 0.3627], ["In", 0.7537, 0.0059, 0.3611], ["Ga", 0.5045, 0.7542, 0.3594], ["In", 0.753, 0.4986, 0.3625], ["As", 0.1151, 0.125, 0.3165], ["As", 0.385, 0.375, 0.3165], ["As", 0.1151, 0.625, 0.3165], ["As", 0.385, 0.875, 0.3165], ["As", 0.6151, 0.125, 0.3165], ["As", 0.885, 0.375, 0.3165], ["As", 0.6151, 0.625, 0.3165], ["As", 0.885, 0.875, 0.3165], ["Ga", 0.0, 0.0, 0.2713], ["In", 0.25, 0.25, 0.2713], ["Ga", 0.0, 0.5, 0.2713], ["In", 0.25, 0.75, 0.2713], ["Ga", 0.5, 0.0, 0.2713], ["In", 0.75, 0.25, 0.2713], ["Ga", 0.5, 0.5, 0.2713], ["In", 0.75, 0.75, 0.2713], ["As", 0.1151, 0.375, 0.2261], ["As", 0.385, 0.125, 0.2261], ["As", 0.1151, 0.875, 0.2261], ["As", 0.385, 0.625, 0.2261], ["As", 0.6151, 0.375, 0.2261], ["As", 0.885, 0.125, 0.2261], ["As", 0.6151, 0.875, 0.2261], ["As", 0.885, 0.625, 0.2261], ["Ga", 0.0, 0.25, 0.1809], ["In", 0.25, 0.0, 0.1809], ["Ga", 0.0, 0.75, 0.1809], ["In", 0.25, 0.5, 0.1809], ["Ga", 0.5, 0.25, 0.1809], ["In", 0.75, 0.0, 0.1809], ["Ga", 0.5, 0.75, 0.1809], ["In", 0.75, 0.5, 0.1809], ["As", 0.1151, 0.125, 0.1356], ["As", 0.385, 0.375, 0.1356], ["As", 0.1151, 0.625, 0.1356], ["As", 0.385, 0.875, 0.1356], ["As", 0.6151, 0.125, 0.1356], ["As", 0.885, 0.375, 0.1356], ["As", 0.6151, 0.625, 0.1356], ["As", 0.885, 0.875, 0.1356], ["Ga", 0.0088, 0.9993, 0.0876], ["In", 0.2471, 0.2501, 0.089], ["Ga", 0.9997, 0.5043, 0.0913], ["In", 0.2486, 0.7479, 0.087], ["Ga", 0.5001, 0.0006, 0.0936], ["In", 0.7519, 0.2504, 0.0894], ["Ga", 0.5015, 0.5006, 0.0904], ["In", 0.755, 0.7439, 0.0917], ["As", 0.1176, 0.39, 0.0462], ["As", 0.3887, 0.1159, 0.0466], ["As", 0.1219, 0.8725, 0.0365], ["As", 0.3924, 0.6218, 0.0419], ["As", 0.6237, 0.3875, 0.0437], ["As", 0.8964, 0.1359, 0.0439], ["As", 0.6154, 0.8746, 0.052], ["As", 0.8868, 0.6251, 0.0447], ["Ga", 0.9837, 0.2909, 1.0], ["In", 0.2917, 0.9724, 0.9948], ["Ga", 0.9817, 0.7552, 0.9941], ["In", 0.2827, 0.4721, 0.9975], ["Ga", 0.5005, 0.2546, 0.0082], ["In", 0.7742, 0.9775, 0.0136], ["Ga", 0.5177, 0.7528, 0.0023], ["In", 0.7459, 0.5232, 0.9942], ["O", 0.3439, 0.2421, 0.5092], ["Al", 0.349, 0.1361, 0.546], ["O", 0.5518, 0.0577, 0.7976], ["O", 0.5019, 0.4698, 0.7278], ["Al", 0.5134, 0.1595, 0.8393], ["O", 0.0043, 0.2927, 0.8951], ["Al", 0.0418, 0.2767, 0.5921], ["O", 0.105, 0.2483, 0.9682], ["O", 0.4856, 0.9101, 0.5619], ["O", 0.4643, 0.7016, 0.5537], ["O", 0.4338, 0.3685, 0.5673], ["O", 0.5142, 0.2772, 0.6314], ["Hf", 0.8401, 0.3867, 0.9075], ["Hf", 0.932, 0.5448, 0.5554], ["O", 0.6129, 0.6318, 0.8749], ["O", 0.2091, 0.0801, 0.757], ["O", 0.4905, 0.3097, 0.8502], ["O", 0.0034, 0.4202, 0.5908], ["Al", 0.6574, 0.7104, 0.9181], ["Hf", 0.2582, 0.9927, 0.6175], ["O", 0.5095, 0.4447, 0.9154], ["Hf", 0.6163, 0.0067, 0.557], ["Al", 0.7867, 0.5235, 0.6861], ["Al", 0.0936, 0.7703, 0.673], ["Al", 0.9418, 0.1615, 0.5208], ["Al", 0.6872, 0.9876, 0.6696], ["Hf", 0.1564, 0.3261, 0.9198], ["Al", 0.5984, 0.1273, 0.7466], ["O", 0.6542, 0.9972, 0.6169], ["O", 0.7544, 0.4872, 0.5499], ["O", 0.2451, 0.9549, 0.8191], ["Hf", 0.6644, 0.1057, 0.9155], ["Hf", 0.2884, 0.0643, 0.8849], ["Hf", 0.8914, 0.1314, 0.7209], ["O", 0.9578, 0.9993, 0.6772], ["O", 0.9426, 0.5124, 0.8807], ["Hf", 0.3231, 0.3433, 0.8331], ["Hf", 0.9325, 0.0414, 0.614], ["O", 0.2217, 0.7045, 0.8502], ["O", 0.1433, 0.6418, 0.6515], ["Al", 0.3012, 0.8251, 0.8409], ["O", 0.0993, 0.6347, 0.563], ["O", 0.0547, 0.8357, 0.7212], ["O", 0.3716, 0.9255, 0.731], ["O", 0.7668, 0.8778, 0.6997], ["O", 0.0981, 0.3889, 0.6957], ["O", 0.9905, 0.0277, 0.7556], ["O", 0.4079, 0.8833, 0.4816], ["Hf", 0.4893, 0.791, 0.6124], ["O", 0.8222, 0.2513, 0.51], ["Al", 0.5564, 0.4902, 0.8645], ["O", 0.0065, 0.6749, 0.9476], ["Al", 0.4488, 0.3704, 0.5123], ["O", 0.9468, 0.7663, 0.6609], ["Al", 0.3788, 0.828, 0.5345], ["O", 0.3116, 0.3107, 0.681], ["O", 0.8652, 0.8533, 0.9818], ["O", 0.7423, 0.4041, 0.6588], ["O", 0.775, 0.1146, 0.6708], ["O", 0.2594, 0.4821, 0.6078], ["O", 0.5782, 0.2135, 0.9579], ["O", 0.695, 0.2623, 0.5858], ["O", 0.5766, 0.5546, 0.8092], ["O", 0.3731, 0.6776, 0.917], ["O", 0.7383, 0.6602, 0.6747], ["O", 0.7835, 0.5433, 0.9327], ["Hf", 0.4194, 0.3284, 0.7284], ["O", 0.6053, 0.0654, 0.4875], ["O", 0.6273, 0.2554, 0.712], ["Hf", 0.7445, 0.0137, 0.8196], ["Al", 0.7168, 0.3032, 0.8343], ["O", 0.4097, 0.9457, 0.6413], ["Al", 0.4648, 0.9334, 0.6909], ["O", 0.7126, 0.9864, 0.9539], ["O", 0.9065, 0.5796, 0.6204], ["O", 0.6247, 0.6762, 0.9709], ["O", 0.5683, 0.8252, 0.9026], ["O", 0.752, 0.0937, 0.7599], ["Al", 0.9175, 0.8656, 0.6992], ["O", 0.2981, 0.2573, 0.895], ["O", 0.9342, 0.5118, 0.6939], ["O", 0.5956, 0.3078, 0.5187], ["O", 0.9332, 0.2053, 0.6182], ["O", 0.0576, 0.2216, 0.5442], ["Al", 0.1142, 0.9985, 0.5364], ["O", 0.8047, 0.7572, 0.9091], ["O", 0.8618, 0.7055, 0.5552], ["Hf", 0.0509, 0.4908, 0.646], ["Hf", 0.6163, 0.6222, 0.5393], ["O", 0.4456, 0.1661, 0.7459], ["Al", 0.5962, 0.5502, 0.7564], ["O", 0.7272, 0.4923, 0.7357], ["O", 0.879, 0.3739, 0.9702], ["O", 0.3957, 0.6707, 0.6355], ["O", 0.1208, 0.0888, 0.8709], ["O", 0.6494, 0.7125, 0.5977], ["O", 0.3876, 0.4973, 0.8518], ["O", 0.708, 0.89, 0.5308], ["Hf", 0.3311, 0.3288, 0.6182], ["O", 0.9594, 0.4925, 0.5002], ["O", 0.4963, 0.1339, 0.5587], ["O", 0.0525, 0.1786, 0.7058], ["O", 0.5626, 0.8242, 0.6738], ["O", 0.2636, 0.0127, 0.5416], ["O", 0.2156, 0.4792, 0.9372], ["O", 0.3381, 0.8983, 0.8878], ["O", 0.0876, 0.0146, 0.5916], ["O", 0.265, 0.7489, 0.5133], ["Hf", 0.364, 0.0307, 0.7774], ["Hf", 0.0909, 0.0802, 0.8068], ["Hf", 0.0156, 0.3888, 0.8327], ["O", 0.6704, 0.1625, 0.8489], ["O", 0.3836, 0.3284, 0.9771], ["Hf", 0.2578, 0.6493, 0.6031], ["O", 0.6899, 0.4033, 0.8726], ["O", 0.3189, 0.358, 0.774], ["O", 0.3857, 0.4031, 0.4632], ["O", 0.8633, 0.3136, 0.8395], ["Al", 0.7332, 0.3414, 0.5405], ["O", 0.5785, 0.0266, 0.7042], ["O", 0.9214, 0.0593, 0.8295], ["Hf", 0.1256, 0.0087, 0.7087], ["O", 0.2983, 0.8231, 0.5873], ["O", 0.1773, 0.4216, 0.8584], ["Hf", 0.2744, 0.5827, 0.8856], ["O", 0.0899, 0.2437, 0.8095], ["O", 0.8816, 0.0492, 0.5517], ["O", 0.7, 0.8561, 0.8132], ["O", 0.3569, 0.1501, 0.8282], ["O", 0.953, 0.9884, 0.924], ["Al", 0.5445, 0.2664, 0.5757], ["O", 0.1747, 0.8888, 0.6593], ["O", 0.0041, 0.4569, 0.7792], ["O", 0.5223, 0.5118, 0.5047], ["O", 0.2147, 0.1, 0.6667], ["O", 0.4935, 0.1154, 0.8923], ["O", 0.6152, 0.7013, 0.7517], ["Hf", 0.8699, 0.8728, 0.5365], ["O", 0.8676, 0.3024, 0.7314], ["Al", 0.1204, 0.7239, 0.5204], ["O", 0.8789, 0.8816, 0.4728], ["Al", 0.1632, 0.2517, 0.6797], ["Al", 0.4288, 0.8155, 0.9199], ["O", 0.4347, 0.7997, 0.818], ["O", 0.6766, 0.6846, 0.4915], ["O", 0.3036, 0.1682, 0.5965], ["Al", 0.9834, 0.4091, 0.7305], ["O", 0.6566, 0.309, 0.7865], ["O", 0.1044, 0.6651, 0.4707], ["Hf", 0.5844, 0.7329, 0.8233], ["Hf", 0.817, 0.7224, 0.6188], ["Al", 0.6644, 0.7583, 0.7057], ["O", 0.0364, 0.063, 0.4929], ["O", 0.8576, 0.885, 0.6023], ["Hf", 0.4594, 0.2942, 0.9213], ["Al", 0.7222, 0.3438, 0.7415], ["O", 0.8032, 0.2062, 0.9147], ["O", 0.4188, 0.8513, 0.9732], ["O", 0.7701, 0.9937, 0.8816], ["Hf", 0.9409, 0.1148, 0.8885], ["O", 0.1502, 0.3024, 0.628], ["Hf", 0.6789, 0.2591, 0.65], ["Al", 0.8988, 0.6319, 0.9149], ["O", 0.2788, 0.0655, 0.9431], ["O", 0.0565, 0.8591, 0.5295], ["Al", 0.8301, 0.9016, 0.9287]]}, "structure_after_r2scan": {"lattice_angstrom": [[11.782, 0.0, 0.0], [0.0, 11.782, 0.0], [0.0, 0.0, 32.571]], "sites_fractional": [["Ga", 0.9717, 0.9734, 0.447], ["In", 0.2704, 0.2649, 0.4503], ["Ga", 0.0194, 0.5348, 0.452], ["In", 0.2679, 0.7634, 0.45], ["Ga", 0.501, 0.9807, 0.4552], ["In", 0.6908, 0.1956, 0.4604], ["Ga", 0.4921, 0.5018, 0.4502], ["In", 0.7529, 0.7586, 0.4422], ["As", 0.1099, 0.3748, 0.4118], ["As", 0.3917, 0.1203, 0.409], ["As", 0.1171, 0.8754, 0.4065], ["As", 0.3906, 0.6315, 0.4052], ["As", 0.6176, 0.3663, 0.4118], ["As", 0.8707, 0.128, 0.4112], ["As", 0.6104, 0.8782, 0.4028], ["As", 0.8887, 0.6258, 0.4035], ["Ga", 0.9962, 0.2495, 0.3639], ["In", 0.2519, 0.0041, 0.3622], ["Ga", 0.0027, 0.7511, 0.3604], ["In", 0.2475, 0.4967, 0.3637], ["Ga", 0.5002, 0.2499, 0.3626], ["In", 0.7517, 0.0033, 0.3609], ["Ga", 0.5014, 0.7517, 0.3593], ["In", 0.7491, 0.4942, 0.3631], ["As", 0.1151, 0.125, 0.3165], ["As", 0.385, 0.375, 0.3165], ["As", 0.1151, 0.625, 0.3165], ["As", 0.385, 0.875, 0.3165], ["As", 0.6151, 0.125, 0.3165], ["As", 0.885, 0.375, 0.3165], ["As", 0.6151, 0.625, 0.3165], ["As", 0.885, 0.875, 0.3165], ["Ga", 0.0, 0.0, 0.2713], ["In", 0.25, 0.25, 0.2713], ["Ga", 0.0, 0.5, 0.2713], ["In", 0.25, 0.75, 0.2713], ["Ga", 0.5, 0.0, 0.2713], ["In", 0.75, 0.25, 0.2713], ["Ga", 0.5, 0.5, 0.2713], ["In", 0.75, 0.75, 0.2713], ["As", 0.1151, 0.375, 0.2261], ["As", 0.385, 0.125, 0.2261], ["As", 0.1151, 0.875, 0.2261], ["As", 0.385, 0.625, 0.2261], ["As", 0.6151, 0.375, 0.2261], ["As", 0.885, 0.125, 0.2261], ["As", 0.6151, 0.875, 0.2261], ["As", 0.885, 0.625, 0.2261], ["Ga", 0.0, 0.25, 0.1809], ["In", 0.25, 0.0, 0.1809], ["Ga", 0.0, 0.75, 0.1809], ["In", 0.25, 0.5, 0.1809], ["Ga", 0.5, 0.25, 0.1809], ["In", 0.75, 0.0, 0.1809], ["Ga", 0.5, 0.75, 0.1809], ["In", 0.75, 0.5, 0.1809], ["As", 0.1151, 0.125, 0.1356], ["As", 0.385, 0.375, 0.1356], ["As", 0.1151, 0.625, 0.1356], ["As", 0.385, 0.875, 0.1356], ["As", 0.6151, 0.125, 0.1356], ["As", 0.885, 0.375, 0.1356], ["As", 0.6151, 0.625, 0.1356], ["As", 0.885, 0.875, 0.1356], ["Ga", 0.0068, 0.9991, 0.0879], ["In", 0.2456, 0.251, 0.0888], ["Ga", 0.9988, 0.5043, 0.091], ["In", 0.246, 0.7495, 0.0869], ["Ga", 0.4985, 0.0013, 0.0931], ["In", 0.7504, 0.2513, 0.0894], ["Ga", 0.4996, 0.5003, 0.0905], ["In", 0.7533, 0.7451, 0.0915], ["As", 0.113, 0.3879, 0.0455], ["As", 0.3843, 0.1151, 0.0463], ["As", 0.1129, 0.8704, 0.0369], ["As", 0.3871, 0.6191, 0.0428], ["As", 0.6191, 0.3851, 0.0437], ["As", 0.8942, 0.1349, 0.0444], ["As", 0.6112, 0.8732, 0.0516], ["As", 0.882, 0.622, 0.0445], ["Ga", 0.9756, 0.2894, 0.9995], ["In", 0.2803, 0.9726, 0.996], ["Ga", 0.9699, 0.7525, 0.9933], ["In", 0.2763, 0.4711, 0.997], ["Ga", 0.4939, 0.2546, 0.0078], ["In", 0.7699, 0.9781, 0.014], ["Ga", 0.5106, 0.7505, 0.0031], ["In", 0.7341, 0.5254, 0.9948], ["O", 0.3296, 0.2345, 0.5097], ["Al", 0.3351, 0.1256, 0.5457], ["O", 0.5372, 0.0528, 0.7985], ["O", 0.4844, 0.4653, 0.7272], ["Al", 0.4987, 0.1564, 0.8394], ["O", 0.9907, 0.2931, 0.8945], ["Al", 0.019, 0.2652, 0.5925], ["O", 0.0937, 0.2454, 0.9666], ["O", 0.4702, 0.9128, 0.5652], ["O", 0.4624, 0.7124, 0.5486], ["O", 0.4076, 0.3622, 0.5688], ["O", 0.4931, 0.272, 0.6322], ["Hf", 0.8278, 0.3838, 0.9078], ["Hf", 0.9106, 0.5299, 0.5547], ["O", 0.5967, 0.6355, 0.8744], ["O", 0.1899, 0.0668, 0.7583], ["O", 0.4767, 0.3058, 0.8515], ["O", 0.9813, 0.4081, 0.5919], ["Al", 0.6451, 0.7059, 0.9195], ["Hf", 0.2441, 0.9844, 0.6192], ["O", 0.4903, 0.4467, 0.9154], ["Hf", 0.6055, 0.0024, 0.5572], ["Al", 0.7716, 0.515, 0.6867], ["Al", 0.0716, 0.7655, 0.6751], ["Al", 0.9263, 0.1475, 0.5208], ["Al", 0.6733, 0.9855, 0.6701], ["Hf", 0.1441, 0.325, 0.9188], ["Al", 0.5799, 0.1182, 0.7464], ["O", 0.6501, 0.988, 0.617], ["O", 0.7457, 0.4714, 0.5499], ["O", 0.2396, 0.9506, 0.8225], ["Hf", 0.6504, 0.1027, 0.9154], ["Hf", 0.2788, 0.0592, 0.885], ["Hf", 0.8724, 0.1276, 0.7208], ["O", 0.9337, 0.993, 0.6767], ["O", 0.929, 0.5114, 0.88], ["Hf", 0.3114, 0.3403, 0.8328], ["Hf", 0.9228, 0.0242, 0.6119], ["O", 0.2101, 0.7014, 0.852], ["O", 0.1267, 0.6408, 0.6542], ["Al", 0.2937, 0.8199, 0.8435], ["O", 0.0979, 0.6249, 0.5628], ["O", 0.0341, 0.8333, 0.7227], ["O", 0.3612, 0.9143, 0.7336], ["O", 0.7456, 0.8719, 0.7004], ["O", 0.0837, 0.3803, 0.6953], ["O", 0.9688, 0.0229, 0.756], ["O", 0.4024, 0.8849, 0.4811], ["Hf", 0.475, 0.7795, 0.6113], ["O", 0.8046, 0.2375, 0.5107], ["Al", 0.5425, 0.4906, 0.8648], ["O", 0.9944, 0.6712, 0.947], ["Al", 0.4336, 0.3681, 0.5141], ["O", 0.9253, 0.7609, 0.6635], ["Al", 0.3667, 0.8364, 0.5341], ["O", 0.2945, 0.2996, 0.6811], ["O", 0.8532, 0.8504, 0.9815], ["O", 0.7236, 0.3995, 0.6583], ["O", 0.751, 0.1163, 0.6737], ["O", 0.2212, 0.4735, 0.6155], ["O", 0.5677, 0.2141, 0.957], ["O", 0.6756, 0.2511, 0.5871], ["O", 0.566, 0.5454, 0.8092], ["O", 0.362, 0.6733, 0.9186], ["O", 0.7244, 0.6516, 0.6748], ["O", 0.7717, 0.5409, 0.9328], ["Hf", 0.4075, 0.3202, 0.7268], ["O", 0.6036, 0.0605, 0.4888], ["O", 0.6039, 0.2526, 0.7133], ["Hf", 0.7273, 0.0098, 0.8201], ["Al", 0.7004, 0.3017, 0.8354], ["O", 0.3922, 0.935, 0.6434], ["Al", 0.4497, 0.9204, 0.6921], ["O", 0.7052, 0.9914, 0.9553], ["O", 0.9051, 0.5804, 0.6186], ["O", 0.6168, 0.667, 0.973], ["O", 0.5588, 0.8257, 0.9138], ["O", 0.7333, 0.0912, 0.7599], ["Al", 0.8963, 0.8616, 0.7011], ["O", 0.2857, 0.2544, 0.8954], ["O", 0.9189, 0.5029, 0.6923], ["O", 0.575, 0.3046, 0.5221], ["O", 0.9153, 0.1869, 0.618], ["O", 0.0349, 0.2184, 0.5438], ["Al", 0.1058, 0.9762, 0.5349], ["O", 0.7916, 0.7535, 0.9093], ["O", 0.8367, 0.6899, 0.5529], ["Hf", 0.0445, 0.481, 0.6446], ["Hf", 0.608, 0.63, 0.537], ["O", 0.4278, 0.1568, 0.7456], ["Al", 0.5808, 0.5402, 0.7562], ["O", 0.7117, 0.484, 0.736], ["O", 0.8695, 0.3708, 0.97], ["O", 0.3891, 0.6471, 0.6283], ["O", 0.1075, 0.0885, 0.8703], ["O", 0.6358, 0.7019, 0.5983], ["O", 0.3758, 0.4956, 0.8507], ["O", 0.6867, 0.872, 0.5329], ["Hf", 0.307, 0.3191, 0.6184], ["O", 0.9537, 0.4932, 0.4996], ["O", 0.4816, 0.1274, 0.5592], ["O", 0.0353, 0.1707, 0.7061], ["O", 0.5407, 0.8078, 0.6742], ["O", 0.256, 0.9965, 0.5399], ["O", 0.2044, 0.4766, 0.9372], ["O", 0.3299, 0.893, 0.8903], ["O", 0.077, 0.0012, 0.5891], ["O", 0.2538, 0.7561, 0.5131], ["Hf", 0.3482, 0.0239, 0.7782], ["Hf", 0.0712, 0.0786, 0.8071], ["Hf", 0.9993, 0.3892, 0.832], ["O", 0.6552, 0.1603, 0.8496], ["O", 0.3753, 0.3274, 0.9778], ["Hf", 0.2343, 0.6446, 0.6053], ["O", 0.6737, 0.4015, 0.874], ["O", 0.3107, 0.3494, 0.7736], ["O", 0.3766, 0.4012, 0.4647], ["O", 0.8469, 0.3157, 0.8395], ["Al", 0.7152, 0.3273, 0.5412], ["O", 0.5614, 0.0168, 0.7041], ["O", 0.9031, 0.0586, 0.8306], ["Hf", 0.1044, 0.0022, 0.7095], ["O", 0.2844, 0.8127, 0.5893], ["O", 0.164, 0.4169, 0.8575], ["Hf", 0.2653, 0.579, 0.8863], ["O", 0.0673, 0.2403, 0.8082], ["O", 0.862, 0.0346, 0.5506], ["O", 0.6867, 0.8512, 0.8121], ["O", 0.3431, 0.1493, 0.8277], ["O", 0.9363, 0.9857, 0.923], ["Al", 0.5241, 0.2617, 0.5764], ["O", 0.1528, 0.8831, 0.6601], ["O", 0.9882, 0.4547, 0.7781], ["O", 0.5099, 0.5099, 0.5081], ["O", 0.198, 0.0911, 0.6677], ["O", 0.4768, 0.1098, 0.892], ["O", 0.6011, 0.6918, 0.7516], ["Hf", 0.8509, 0.8576, 0.5345], ["O", 0.851, 0.2978, 0.7317], ["Al", 0.1138, 0.7113, 0.5194], ["O", 0.8644, 0.8764, 0.4716], ["Al", 0.1461, 0.2421, 0.6801], ["Al", 0.4162, 0.8115, 0.9238], ["O", 0.4262, 0.7924, 0.82], ["O", 0.6663, 0.6698, 0.4851], ["O", 0.2867, 0.1557, 0.5961], ["Al", 0.9679, 0.4042, 0.7295], ["O", 0.6395, 0.3065, 0.7878], ["O", 0.109, 0.6523, 0.4696], ["Hf", 0.5748, 0.724, 0.8195], ["Hf", 0.8045, 0.7123, 0.6189], ["Al", 0.6476, 0.7489, 0.7049], ["O", 0.0256, 0.0492, 0.4946], ["O", 0.8526, 0.868, 0.5998], ["Hf", 0.447, 0.2938, 0.9209], ["Al", 0.7055, 0.3357, 0.7426], ["O", 0.7907, 0.2033, 0.9136], ["O", 0.401, 0.8448, 0.9771], ["O", 0.7467, 0.9845, 0.8815], ["Hf", 0.9308, 0.1146, 0.8888], ["O", 0.1302, 0.2845, 0.6276], ["Hf", 0.6578, 0.2554, 0.6506], ["Al", 0.8862, 0.6295, 0.9143], ["O", 0.2661, 0.0608, 0.9431], ["O", 0.0394, 0.8413, 0.5286], ["Al", 0.8129, 0.8994, 0.9282]]}, "definitions": "The barrier for holes is the channel's valence edge less the insulator's, and that for electrons is the insulator's conduction edge less the channel's. By our own rule, the glass's valence edge passes over one filled level for every 20 anions, which in oxides usually puts it 0.2 to 0.7 eV under the highest, and with nitrogen can put it further. Its conduction edge passes over up to as many empty levels that are spread over fewer than ten atoms.", "run_times": ["r²SCAN and HSE06 on the channel's crystal in our DFT code (8 atoms): 279 s on 16 vCPUs (AMD EPYC).", "melt, quench and vibrations of the glass with PET-MAD, 6 runs (110 atoms): 1,183 to 3,055 s each on 4 vCPUs (AMD EPYC, Intel Xeon).", "r²SCAN relaxation of the glass in our DFT code, 6 runs (110 atoms): 103 to 421 s each on 16 vCPUs (AMD EPYC, Intel Xeon).", "levels of the glass in our DFT code, once with HSE06 and twice with dielectric-dependent PBE0, 6 runs (110 atoms): 289 to 497 s each on 16 vCPUs (AMD EPYC).", "melt and quench of the insulator on the channel with PET-MAD, 10 runs (254 atoms): 557 to 2,826 s each on 16 vCPUs (AMD EPYC, Intel Xeon).", "r²SCAN relaxation of the stack in our DFT code, 10 runs (254 atoms): 331 to 510 s each on 16 vCPUs (AMD EPYC, Intel Xeon)."]}